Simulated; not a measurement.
{"formula": "Sc2CoIn", "space_group": "P4/mmm", "property": "optical response and colour of a metal", "method": {"name": "r²SCAN", "program": "dft", "known_error": "In our tests on 21 metals, its reflectance near 633 nm missed the measured one by 4 percentage points in the median, but by 19 to 28 in copper, TiN and AuAl₂, and in an earlier test by 38 in VN."}, "notes": ["The spectrum is that of independent particles, without local fields or spin–orbit coupling. The free electrons' damping isn't calculated, but taken as 0.1 eV. The transitions between bands are smeared by 0.1 eV, and their lifetimes, which would smooth peaks and dips, are left out.", "A reflectance is a flat surface's at normal incidence, and the colour is that of its mirror reflection in daylight. They and ε are means over polarisations. The film is free-standing and has that mean ε, and the sunlight is AM1.5G. The sphere is far smaller than the wavelength, and a value for a range is a mean over photon energy.", "These are the figures of the magnetic order that is given, and can change much with that order. The plasma energy and colour can be far off if the moments are false.", "The lowest plasmon is taken as the first energy at which ε₁ rises through zero with an ε₂ under 2, or under 5 if that zero is sharp. The strongest peak of energy loss can lie far higher. Over 8 eV ε₁ often grazes zero, so the plasmon can be many eV wide, and another zero could have counted. Its energy hasn't been tested against measurement.", "The remaining notes are on the crystal's structure and ground state.", "r²SCAN can give a metal moments that are too large, or that the real one lacks, and can choose the wrong order."], "caution": "The crystal's structure or ground state is in some doubt; see the notes after the results.", "values": {"unscreened_plasma_energy_of_free_electrons_eV": 4.03, "least_unscreened_plasma_energy_over_polarisations_eV": 3.08, "polarisation_of_plasmon_and_onset": "across c", "lowest_plasmon_eV": 13.12, "interband_onset_eV": null, "reflectance_percent": {"450 nm": 50, "550 nm": 45, "633 nm": 44, "650 nm": 44}, "permittivity_at_633_nm": {"ε1": 7.4, "ε2": 15}, "interband_ε2": {"0.5 eV": 28, "0.75 eV": 27, "1 eV": 15, "1.25 eV": 14, "1.5 eV": 15, "2 eV": 15, "3 eV": 19, "5 eV": 8.8}, "colour_CIELAB": {"L*": 73, "a*": 0, "b*": -5, "C*": 5}, "sunlight_absorbed_by_an_opaque_piece_percent": 50, "daylight_through_a_10_nm_film_percent": 27, "width_of_hyperbolic_range_eV": 0.0, "absorption_of_a_small_sphere_in_water_um2_per_um3": {"400 to 700 nm": 11, "700 to 1350 nm": 7.3}, "mean_interband_ε2_from_800_to_2500_nm": 20}, "structure": {"cell": {"a": 3.276, "c": 7.12}, "sites": [["Sc", "2g", 0, 0, 0.2111], ["Co", "1c", 0.5, 0.5, 0], ["In", "1d", 0.5, 0.5, 0.5]], "relaxed_in": "r²SCAN", "starting_structure": "a calculated one from the Open Quantum Materials Database"}, "ground_state": {"method": "r²SCAN", "program": "dft", "energy_above_hull_meV_per_atom": 0, "magnetic_order": "ferromagnetic", "kind_of_order_is_decided_in_this_method": false}, "notes_on_the_results": {"notes": ["The free electrons' plasma energy is 4.03 eV (4.4 across c and 3.1 along c). The plasmon is given for light polarised across c, where the crystal conducts best. That polarisation's ε₁ first rises through zero at 1.28 eV, but with an ε₂ of 9.6 that is too damped to count as a plasmon. The lowest zero that is sharp, or has little loss, is the plasmon at 13.12 eV.", "Up to 8 eV, the mean ε₂ of the transitions between bands has local peaks of 33 at 0.6 eV and 20 at 2.9 eV. For light polarised across c, the ε₂ of the transitions between bands is already over 1 at 0.3 eV, the lowest energy that is looked at, so no onset is given. A clear window, in which it stays under 1 just above the plasmon, is looked for only where the plasmon lies under 5 eV.", "At 633 nm, depending on the polarisation, it reflects 42% across c and 49% along c, a contrast of 7 points.", "Between 0.5 and 5 eV, a small sphere of it in water absorbs with its most prominent peak at 1.24 eV, where its cross-section for each volume is 9.8 μm² per μm³ and ε is −1.5 + 9.8i for the polarisation that absorbs most. By 5 eV that cross-section has risen further, to 61. The sphere's plasmon needs ε₁ near −3.5 and a small ε₂.", "From 0.54 eV to 1.27 eV, ε₁ is negative for one polarisation and positive for another, and that is the widest of several such stretches. But to count as hyperbolic it has to be larger in size than ε₂ in both, and no such range is 0.05 eV wide. Within that stretch it comes nearest at 1.04 eV, where ε is −10 + 14i across c and 15 + 20i along c.", "The remaining notes are on the crystal's structure and ground state.", "The magnetic order is undecided, since the lowest states are too close to rank with confidence."]}, "run_times": {"this_property": ["r²SCAN single point with independent-particle optics (4 atoms, 2,700 k-points, 38 empty bands, spin-polarised): 27 min on 4 vCPUs (AMD EPYC)."]}}